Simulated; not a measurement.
{"formula": "MnSn2", "space_group": "I4/mcm", "property": "surface energy and work function", "of": {"face": "(1 0 0)", "terminations": ["Mn, with Sn at 1.12 Å beneath it as cut", "Sn, with Sn at 1.14 Å beneath it as cut"]}, "method": {"name": "r²SCAN on a slab", "program": "dft", "known_error": "In our r²SCAN tests on four faces of Fe and Ni, work functions were 0.25 to 1.0 eV too low, and Fe's mean surface energy matched measurement; other magnets' are untested."}, "notes": ["The slab was started in the crystal's magnetic order, and no other was tried at the face.", "The surface stress is rough: in our test on one face of a metal, it went from 0.8 to 1.9 N/m with the mesh and the thickness.", "The moments are sizes, for each element's outermost atoms, however deep those lie. Each is within a sphere whose radius is about 0.4 of its atom's shortest bond, so a change in that bond at the face changes the value by that alone.", "The cut breaks 26.6 Sn–Sn (3.09 to 3.57 Å) and 21.3 Mn–Sn (2.87 to 2.88 Å) bonds per nm², for the two new faces together.", "The slab's two sides differ, so its energy and stress are their means, and any pair of numbers is in the order of the terminations.", "The slab is bare and stoichiometric. A learned potential (PET-OMat) chose its cut and starting positions, from which r²SCAN relaxed it, with its middle held. A reconstruction may have been missed, and no other thickness was tried.", "The values leave out spin–orbit coupling.", "The remaining notes are on the crystal's structure and ground state.", "r²SCAN puts grey tin, the reference for Sn, about 0.1 eV per atom too far below white tin, the metal (against the real difference in Mehl et al., arXiv:2010.07168). So a metal's formation energy can be about 0.1 eV too high for each Sn atom, as our fit to measured intermetallics also finds, with a wide scatter. That changes its energy above the hull only where elemental Sn is a competing phase.", "r²SCAN can give a metal moments that are too large, or that the real one lacks, and can choose the wrong order.", "r²SCAN's large moments on Mn made several metals' volumes over 5% too large in our tests."], "caution": "The crystal's structure or ground state is in some doubt; see the notes after the results.", "structure": {"cell": {"a": 6.734, "c": 5.577}, "sites": [["Mn", "4a", 0, 0, 0.25], ["Sn", "8h", 0.1656, 0.6656, 0]], "relaxed_in": "r²SCAN", "starting_structure": "a measured one from the Crystallography Open Database", "slab": {"atoms": 48, "thickness_A": 13.5, "surface_cell": {"a": 6.73, "b": 11.15, "gamma": 90.0}}}, "values": {"mean_surface_energy_J_per_m2": 0.9, "work_function_eV": [3.89, 4.21], "mean_tensile_surface_stress_averaged_over_directions_N_per_m": 0.0, "outer_atoms_move_out_from_slab_middle_A": [{"Mn": -0.14}, {"Sn": -0.16}], "moment_within_spheres_of_topmost_atoms_μB": [{"Mn": 4.13}, {"Mn": 3.62}], "their_moment_within_spheres_in_the_crystal_μB": [{"Mn": 3.58}, {"Mn": 3.58}]}, "ground_state": {"method": "r²SCAN", "program": "dft", "energy_above_hull_meV_per_atom": 49, "magnetic_order": "antiferromagnetic"}, "notes_on_the_results": {"notes": ["Another cut of this face gives 0.91 J/m², as the mean of its two sides.", "Another cut of this face gives 0.93 J/m².", "The remaining notes are on the crystal's structure and ground state.", "Its volume ends 6% larger than in the measured structure from which it began, which is beyond the usual error.", "In its magnetic order, a distortion shifts atoms by up to 0.03 Å, which is averaged out in the structure that is given."]}, "run_times": {"this_property": ["The learned potential PET-OMat, first guess at the structure, which DFT may not use (24 atoms): 9 s on 4 vCPUs (Intel Xeon).", "The learned potential PET-OMat, screening and relaxations of candidate slabs, 3 runs (at most 96 atoms): from 40 s (1 face) to 93 s (6 faces) on 16 vCPUs (Intel Xeon), summing to 2.9 min.", "r²SCAN relaxation in a fixed cell, 4 runs (spin-polarised, cell with vacuum): from 22 min (48 atoms, 24 k-points, 6 steps) to 4.2 h (72 atoms, 16 k-points, 5 steps) on 16 vCPUs (AMD EPYC), summing to 6.5 h.", "r²SCAN relaxation in a fixed cell (72 atoms, 18 k-points, spin-polarised, cell with vacuum, 6 steps): 23 min on 32 vCPUs (AMD EPYC).", "r²SCAN single point, 2 runs (72 atoms, spin-polarised, cell with vacuum): 19 min (30 k-points) and 47 min (36 k-points) on 32 vCPUs.", "r²SCAN single point, 6 runs (spin-polarised): from 1.7 min (24 atoms, 450 k-points) to 19 min (48 atoms, 45 k-points, cell with vacuum) on 16 vCPUs (AMD EPYC), summing to 56 min.", "Together these used 166 vCPU-hours.", "These runs were for 5 cuts of its faces together."]}}